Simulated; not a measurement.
{"material": "Co(0001) on WO₃(−101) (monoclinic tungsten trioxide structure)", "family": "metal films on oxides and halides", "design": {"metal": "Co(0001)", "substrate": "WO3(-101)"}, "interface": "Co(0001) on WO₃(−101) (monoclinic tungsten trioxide structure)", "metal_structure": "hcp", "model": "A clean film on a clean face, at 0 K. It is strained to a common cell with at least six of its atoms to a layer, and never to a smaller one or a multiple of that, even where the two lattices match, so it usually meets the face at many different sites. The work of adhesion is the work to part them, or twice the metal's surface energy if that is less. The contact angle follows from it by the Young–Dupré equation.", "method": "r²SCAN+rVV10 with PAW at 450 eV, in the DFT code. The learned potential PET-MAD searched for the face's reconstruction and the film's placing, and DFT relaxed the lowest that it found, with the ceramic's lower half held and the film's outer layers rigid. There is no dipole correction. Each material's crystal and surface energy, and an insulator's band edges, were calculated once beforehand, and aren't among this design's timed runs.", "check_against_measurements": {"summary": "The work of adhesion was compared with published wetting, mostly read at second hand (Harding 1970, Ogino 1973, Li 1992, Gladkikh 2015, and others). Nearly all is of liquid drops, whose works were divided by 0.78, the median ratio of the liquids' measured tensions to the calculated surface energies. On 46 pairs, changes were 0.73 J/m² off, against 0.84 for predicting none, but changes of substrate alone were no better than predicting none, and Fe, Co and Ni on silica came out about 1 J/m² too low. So the least change is supported only for a change of metal. A single contact angle, fitted to all pairs, does better, at 0.60. Pairs that reacted in the laboratory were left out, though some are allowed here, such as Ti on MgO. The angle was not scored, and the height and the barrier are unchecked. Three pairs that were found later, on Y₂O₃ and BaTiO₃, were missed by 0.4 to 0.6 J/m², and leave those figures nearly as they are. Only 16 of the listed crystals were compared, so the rest are unchecked, as are films of Sb, Bi and compounds.", "properties": {"work of adhesion": {"bar": "missed, with an error in a change of 0.73 J/m² where at most 0.45 was allowed, and 73% of signs right where 80% were needed", "least_change_taken_as_resolved": "0.8 J/m²"}}, "failed": {"a work of adhesion's change between two substrates": "an error in a change of 0.68 J/m², against a bar of 0.45 and 0.60 for predicting no change"}}, "warnings": ["A barrier below about 1 eV may be no barrier at all, since r²SCAN's Fermi level stops near its own conduction edge, which lies up to 0.8 eV below HSE06's.", "The pair was screened for reactions by a potential with no spin, which can miss this metal's.", "There is no Hubbard U, and no spin unless the metal is a magnet, so electrons that pass to the oxide's cations are poorly described."], "work_of_adhesion_J_per_m2": 0.98, "work_to_part_J_per_m2": 0.98, "work_to_part_before_sides_relax_J_per_m2": 2.1, "work_to_part_by_PET_MAD_J_per_m2": 1.08, "given_back_as_sides_relax_J_per_m2": {"film": 0.06, "ceramic": 1.06}, "contact_angle_degrees": 128, "metal_surface_energy_J_per_m2": 2.55, "ceramic_surface_energy_mean_of_both_faces_J_per_m2": 0.78, "first_layer_above_highest_ceramic_atom_angstrom": 1.37, "first_layer_to_nearest_ceramic_atom": {"Co–W": {"least_angstrom": 3.13, "mean_angstrom": 3.99, "film_atoms": 21, "film_atoms_near_the_least": 4, "near_means_within_angstrom": 0.35}, "Co–O": {"least_angstrom": 1.95, "mean_angstrom": 2.66, "film_atoms": 21, "film_atoms_near_the_least": 12, "near_means_within_angstrom": 0.35}}, "in_the_top_angstrom_of_a_cell_of_the_bare_face": "2 O", "area_angstrom2": 113.3, "film_principal_strains": [0.0556, -0.0287], "angle_as_laid_between_film_shortest_in_plane_bond_and_face_shortest_repeat_degrees": 0.0, "k_mesh": [4, 2, 1], "electron_barrier_with_HSE06_edges_eV": 0.02, "ceramic_HSE06_gap_on_its_mesh_eV": 3.1, "barrier_range_over_the_middle_atoms_eV": 0.64, "barrier_definition": "The bulk's HSE06 conduction edge, lined up on the electrostatic potential at the slab's middle atoms, less the slab's r²SCAN+rVV10 Fermi level. The range is the span of those atoms' line-ups. That span is between single sites of a thin, relaxed slab, and isn't the mean's error. In 173 test designs the innermost atoms alone moved the mean by at most about 0.25 eV.", "bulk_HSE06_and_r2SCAN_edges_seconds_on_16_CPUs": 1172, "crystals": ["WO₃ is indexed in P21/c, with a = 7.277 Å, b = 7.432 Å, c = 10.402 Å, β = 132.9°, as DFT relaxed it. It started from the Crystallography Open Database's entry 2106382, which PET-MAD relaxed first."], "structure_relaxed_by_PET_MAD": {"cell_angstrom": [[0.0, 7.432, 0.0], [-15.239, 0.0, 0.0], [0.0, 0.0, 34.665]], "elements": ["W", "W", "W", "W", "O", "O", "O", "O", "O", "O", "O", "O", "O", "O", "O", "O", "O", "O", "O", "O", "O", "O", "O", "O", "O", "O", "O", "O", "W", "W", "W", "W", "W", "W", "W", "W", "O", "O", "O", "O", "O", "O", "O", "O", "O", "O", "O", "O", "O", "O", "O", "O", "O", "O", "O", "O", "O", "O", "O", "O", "W", "W", "W", "W", "W", "W", "W", "W", "O", "O", "O", "O", "O", "O", "O", "O", "O", "O", "O", "O", "O", "O", "O", "O", "O", "O", "O", "O", "O", "O", "O", "O", "W", "W", "W", "W", "W", "W", "W", "W", "O", "O", "O", "O", "O", "O", "O", "O", "O", "O", "O", "O", "O", "O", "O", "O", "O", "O", "O", "O", "O", "O", "O", "O", "W", "W", "W", "W", "Co", "Co", "Co", "Co", "Co", "Co", "Co", "Co", "Co", "Co", "Co", "Co", "Co", "Co", "Co", "Co", "Co", "Co", "Co", "Co", "Co", "Co", "Co", "Co", "Co", "Co", "Co", "Co", "Co", "Co", "Co", "Co", "Co", "Co", "Co", "Co", "Co", "Co", "Co", "Co", "Co", "Co", "Co", "Co", "Co", "Co", "Co", "Co", "Co", "Co", "Co", "Co", "Co", "Co", "Co", "Co", "Co", "Co", "Co", "Co", "Co", "Co", "Co", "Co", "Co", "Co", "Co", "Co", "Co", "Co", "Co", "Co", "Co", "Co", "Co", "Co", "Co", "Co", "Co", "Co", "Co", "Co", "Co", "Co"], "positions_angstrom": [[-3.199, 3.783, 7.18], [-10.818, 3.783, 7.18], [-3.421, 0.087, 7.182], [-11.04, 0.087, 7.182], [-3.081, 5.615, 7.352], [-10.7, 5.615, 7.352], [-3.549, 0.102, 5.5], [-11.168, 0.102, 5.5], [-10.736, 3.643, 5.501], [-3.116, 3.643, 5.501], [-3.531, 1.896, 7.521], [-11.15, 1.896, 7.521], [-4.948, 3.947, 8.006], [-12.568, 3.947, 8.006], [-5.064, 7.19, 8.013], [-12.684, 7.19, 8.013], [-1.636, 0.184, 7.977], [-9.256, 0.184, 7.977], [-1.534, 3.516, 8.002], [-9.154, 3.516, 8.002], [-1.716, 5.498, 9.701], [-9.336, 5.498, 9.701], [-7.039, 3.962, 9.605], [-14.658, 3.962, 9.605], [-7.199, 7.054, 9.626], [-14.818, 7.054, 9.626], [-5.478, 1.789, 9.605], [-13.097, 1.789, 9.605], [-1.616, 7.284, 9.821], [-9.236, 7.284, 9.821], [-5.035, 3.512, 9.832], [-12.655, 3.512, 9.832], [-5.47, 7.227, 9.907], [-13.09, 7.227, 9.907], [-1.115, 3.585, 9.886], [-8.735, 3.585, 9.886], [-4.997, 5.517, 10.19], [-12.616, 5.517, 10.19], [-3.28, 3.38, 10.058], [-10.899, 3.38, 10.058], [-3.351, 0.192, 10.033], [-10.971, 0.192, 10.033], [-1.067, 1.796, 10.076], [-8.686, 1.796, 10.076], [-1.172, 7.16, 11.707], [-8.792, 7.16, 11.707], [-1.157, 3.978, 11.703], [-8.776, 3.978, 11.703], [-5.533, 3.433, 11.713], [-13.153, 3.433, 11.713], [-5.512, 0.277, 11.705], [-13.131, 0.277, 11.705], [-5.001, 5.64, 13.18], [-12.62, 5.64, 13.18], [-3.254, 0.377, 13.228], [-10.873, 0.377, 13.228], [-3.35, 3.508, 13.229], [-10.969, 3.508, 13.229], [-1.046, 1.931, 13.272], [-8.666, 1.931, 13.272], [-5.446, 3.93, 13.497], [-13.065, 3.93, 13.497], [-1.131, 0.16, 13.502], [-8.751, 0.16, 13.502], [-1.663, 3.876, 13.569], [-9.283, 3.876, 13.569], [-4.968, 0.214, 13.574], [-12.588, 0.214, 13.574], [-1.731, 5.648, 13.822], [-9.348, 5.649, 13.832], [-7.064, 7.25, 13.888], [-14.685, 7.249, 13.886], [-7.155, 4.076, 13.884], [-14.773, 4.079, 13.88], [-5.389, 1.932, 13.903], [-13.014, 1.928, 13.898], [-4.824, 4.03, 15.42], [-12.443, 3.987, 15.42], [-4.862, 7.225, 15.439], [-12.494, 7.208, 15.443], [-1.73, 0.285, 15.41], [-9.339, 0.327, 15.413], [-1.633, 3.482, 15.457], [-9.269, 3.48, 15.441], [-1.377, 5.568, 17.127], [-9.012, 5.613, 17.073], [-7.027, 3.733, 16.97], [-14.632, 3.69, 16.94], [-7.117, 7.477, 16.948], [-14.747, 7.433, 16.928], [-5.113, 1.9, 17.12], [-12.743, 1.848, 17.148], [-1.592, 7.424, 17.168], [-9.222, 7.462, 17.177], [-4.927, 3.757, 17.191], [-12.563, 3.71, 17.191], [-5.355, 7.438, 17.207], [-12.992, 7.389, 17.225], [-1.147, 3.67, 17.248], [-8.793, 3.71, 17.204], [-5.225, 5.611, 17.558], [-12.85, 5.556, 17.558], [-3.201, 3.746, 17.636], [-10.829, 3.74, 17.621], [-3.314, -0.001, 17.626], [-10.942, -0.0, 17.628], [-1.314, 1.832, 17.577], [-8.94, 1.889, 17.574], [-0.96, 7.157, 19.182], [-8.612, 7.285, 19.177], [-0.693, 3.862, 19.218], [-8.483, 4.063, 19.189], [-5.534, 3.613, 19.21], [-13.199, 3.481, 19.208], [-5.675, 0.31, 19.196], [-13.374, 0.14, 19.209], [-6.821, 5.716, 20.398], [-14.398, 5.527, 20.581], [-15.544, 7.214, 22.08], [-7.511, 7.615, 22.069], [-6.823, 3.842, 22.09], [-13.383, 3.337, 22.048], [-14.942, 1.794, 20.53], [-7.341, 1.995, 20.324], [-6.995, 3.836, 20.185], [-14.52, 3.66, 20.371], [-14.847, -0.057, 20.267], [-7.181, 0.112, 20.178], [-12.634, 9.424, 23.256], [-25.769, 7.986, 23.394], [-17.03, 9.782, 23.379], [-14.798, 8.333, 23.394], [-12.591, 6.926, 23.397], [-25.708, 5.471, 23.395], [-21.25, 10.067, 23.359], [-19.146, 8.657, 23.388], [-17.041, 7.291, 23.308], [-14.848, 5.904, 23.321], [-12.622, 4.498, 23.314], [-25.642, 10.39, 23.397], [-23.514, 8.935, 23.364], [-21.326, 7.612, 23.34], [-19.137, 6.174, 23.388], [-16.991, 4.732, 23.381], [-14.877, 10.876, 23.211], [-23.575, 6.511, 23.376], [-21.258, 5.079, 23.356], [-19.098, 11.128, 23.393], [-23.556, 11.474, 23.32], [-14.058, 9.6, 25.222], [-11.928, 8.217, 25.23], [-18.407, 9.911, 25.267], [-16.245, 8.507, 25.267], [-14.066, 7.086, 25.269], [-11.893, 5.681, 25.25], [-22.773, 10.249, 25.247], [-20.586, 8.828, 25.234], [-18.398, 7.422, 25.238], [-16.235, 6.029, 25.256], [-14.08, 4.627, 25.223], [-11.899, 10.653, 25.255], [-24.926, 9.195, 25.249], [-22.762, 7.778, 25.311], [-20.595, 6.374, 25.22], [-18.409, 4.96, 25.26], [-16.206, 10.964, 25.225], [-24.955, 6.718, 25.254], [-22.769, 5.297, 25.252], [-20.591, 11.327, 25.279], [-24.932, 11.677, 25.231], [-12.628, 9.406, 27.161], [-25.69, 7.991, 27.161], [-16.982, 9.76, 27.161], [-14.805, 8.345, 27.161], [-12.628, 6.929, 27.161], [-25.69, 5.513, 27.161], [-21.336, 10.114, 27.161], [-19.159, 8.699, 27.161], [-16.982, 7.283, 27.161], [-14.805, 5.867, 27.161], [-12.628, 4.452, 27.161], [-25.69, 10.468, 27.161], [-23.513, 9.053, 27.161], [-21.336, 7.637, 27.161], [-19.159, 6.221, 27.161], [-16.982, 4.806, 27.161], [-14.805, 10.822, 27.161], [-23.513, 6.575, 27.161], [-21.336, 5.159, 27.161], [-19.159, 11.176, 27.161], [-23.513, 11.53, 27.161], [-14.08, 9.524, 29.165], [-11.903, 8.109, 29.165], [-18.434, 9.878, 29.165], [-16.257, 8.463, 29.165], [-14.08, 7.047, 29.165], [-11.903, 5.631, 29.165], [-22.788, 10.232, 29.165], [-20.61, 8.817, 29.165], [-18.434, 7.401, 29.165], [-16.257, 5.985, 29.165], [-14.08, 4.57, 29.165], [-11.903, 10.586, 29.165], [-24.964, 9.171, 29.165], [-22.788, 7.755, 29.165], [-20.61, 6.339, 29.165], [-18.434, 4.924, 29.165], [-16.257, 10.94, 29.165], [-24.964, 6.693, 29.165], [-22.788, 5.277, 29.165], [-20.61, 11.294, 29.165], [-24.964, 11.648, 29.165]]}, "structure_relaxed_by_DFT": {"cell_angstrom": [[0.0, 7.432, 0.0], [-15.239, 0.0, 0.0], [0.0, 0.0, 34.665]], "elements": ["W", "W", "W", "W", "O", "O", "O", "O", "O", "O", "O", "O", "O", "O", "O", "O", "O", "O", "O", "O", "O", "O", "O", "O", "O", "O", "O", "O", "W", "W", "W", "W", "W", "W", "W", "W", "O", "O", "O", "O", "O", "O", "O", "O", "O", "O", "O", "O", "O", "O", "O", "O", "O", "O", "O", "O", "O", "O", "O", "O", "W", "W", "W", "W", "W", "W", "W", "W", "O", "O", "O", "O", "O", "O", "O", "O", "O", "O", "O", "O", "O", "O", "O", "O", "O", "O", "O", "O", "O", "O", "O", "O", "W", "W", "W", "W", "W", "W", "W", "W", "O", "O", "O", "O", "O", "O", "O", "O", "O", "O", "O", "O", "O", "O", "O", "O", "O", "O", "O", "O", "O", "O", "O", "O", "W", "W", "W", "W", "Co", "Co", "Co", "Co", "Co", "Co", "Co", "Co", "Co", "Co", "Co", "Co", "Co", "Co", "Co", "Co", "Co", "Co", "Co", "Co", "Co", "Co", "Co", "Co", "Co", "Co", "Co", "Co", "Co", "Co", "Co", "Co", "Co", "Co", "Co", "Co", "Co", "Co", "Co", "Co", "Co", "Co", "Co", "Co", "Co", "Co", "Co", "Co", "Co", "Co", "Co", "Co", "Co", "Co", "Co", "Co", "Co", "Co", "Co", "Co", "Co", "Co", "Co", "Co", "Co", "Co", "Co", "Co", "Co", "Co", "Co", "Co", "Co", "Co", "Co", "Co", "Co", "Co", "Co", "Co", "Co", "Co", "Co", "Co"], "positions_angstrom": [[-3.199, 3.783, 7.18], [-10.818, 3.783, 7.18], [-3.421, 0.087, 7.182], [-11.04, 0.087, 7.182], [-3.081, 5.615, 7.352], [-10.7, 5.615, 7.352], [-3.549, 0.102, 5.5], [-11.168, 0.102, 5.5], [-10.736, 3.643, 5.501], [-3.116, 3.643, 5.501], [-3.531, 1.896, 7.521], [-11.15, 1.896, 7.521], [-4.948, 3.947, 8.006], [-12.568, 3.947, 8.006], [-5.064, 7.19, 8.013], [-12.684, 7.19, 8.013], [-1.636, 0.184, 7.977], [-9.256, 0.184, 7.977], [-1.534, 3.516, 8.002], [-9.154, 3.516, 8.002], [-1.716, 5.498, 9.701], [-9.336, 5.498, 9.701], [-7.039, 3.962, 9.605], [-14.658, 3.962, 9.605], [-7.199, 7.054, 9.626], [-14.818, 7.054, 9.626], [-5.478, 1.789, 9.605], [-13.097, 1.789, 9.605], [-1.616, 7.284, 9.821], [-9.236, 7.284, 9.821], [-5.035, 3.512, 9.832], [-12.655, 3.512, 9.832], [-5.47, 7.227, 9.907], [-13.09, 7.227, 9.907], [-1.115, 3.585, 9.886], [-8.735, 3.585, 9.886], [-4.997, 5.517, 10.19], [-12.616, 5.517, 10.19], [-3.28, 3.38, 10.058], [-10.899, 3.38, 10.058], [-3.351, 0.192, 10.033], [-10.971, 0.192, 10.033], [-1.067, 1.796, 10.076], [-8.686, 1.796, 10.076], [-1.172, 7.16, 11.707], [-8.792, 7.16, 11.707], [-1.157, 3.978, 11.703], [-8.776, 3.978, 11.703], [-5.533, 3.433, 11.713], [-13.153, 3.433, 11.713], [-5.512, 0.277, 11.705], [-13.131, 0.277, 11.705], [-5.001, 5.64, 13.18], [-12.62, 5.64, 13.18], [-3.254, 0.377, 13.228], [-10.873, 0.377, 13.228], [-3.35, 3.508, 13.229], [-10.969, 3.508, 13.229], [-1.046, 1.931, 13.272], [-8.666, 1.931, 13.272], [-5.446, 3.93, 13.497], [-13.065, 3.93, 13.497], [-1.131, 0.16, 13.502], [-8.751, 0.16, 13.502], [-1.663, 3.876, 13.569], [-9.283, 3.876, 13.569], [-4.968, 0.214, 13.574], [-12.588, 0.214, 13.574], [-1.732, 5.661, 13.785], [-9.35, 5.66, 13.795], [-7.062, 7.238, 13.871], [-14.682, 7.238, 13.872], [-7.16, 4.085, 13.865], [-14.777, 4.091, 13.866], [-5.407, 1.942, 13.874], [-13.032, 1.94, 13.868], [-4.823, 4.045, 15.384], [-12.411, 4.013, 15.362], [-4.848, 7.228, 15.402], [-12.476, 7.226, 15.403], [-1.737, 0.317, 15.375], [-9.34, 0.338, 15.387], [-1.642, 3.489, 15.409], [-9.285, 3.479, 15.402], [-1.39, 5.588, 17.007], [-9.027, 5.619, 16.977], [-7.02, 3.733, 16.93], [-14.612, 3.698, 16.88], [-7.116, 7.488, 16.92], [-14.747, 7.465, 16.892], [-5.071, 1.903, 17.017], [-12.7, 1.866, 17.044], [-1.617, 7.444, 17.159], [-9.246, 7.473, 17.182], [-4.885, 3.766, 17.185], [-12.518, 3.73, 17.152], [-5.37, 7.462, 17.193], [-13.007, 7.422, 17.208], [-1.11, 3.706, 17.223], [-8.77, 3.738, 17.181], [-5.205, 5.618, 17.484], [-12.834, 5.577, 17.455], [-3.173, 3.77, 17.647], [-10.808, 3.765, 17.634], [-3.321, 0.01, 17.653], [-10.954, 0.008, 17.657], [-1.328, 1.863, 17.501], [-8.96, 1.899, 17.505], [-0.955, 7.172, 19.104], [-8.612, 7.26, 19.13], [-0.686, 3.95, 19.143], [-8.489, 4.092, 19.141], [-5.522, 3.581, 19.134], [-13.158, 3.521, 19.106], [-5.68, 0.338, 19.158], [-13.382, 0.165, 19.17], [-6.78, 5.711, 20.314], [-14.412, 5.57, 20.572], [-15.61, 7.321, 21.991], [-7.482, 7.598, 22.033], [-6.835, 3.806, 22.007], [-13.493, 3.4, 21.925], [-14.973, 1.865, 20.396], [-7.393, 1.995, 20.228], [-6.988, 3.832, 20.121], [-14.467, 3.707, 20.269], [-14.871, -0.002, 20.231], [-7.184, 0.112, 20.153], [-12.664, 9.495, 23.253], [-25.747, 7.985, 23.447], [-16.968, 9.81, 23.462], [-14.773, 8.368, 23.45], [-12.611, 6.975, 23.471], [-25.718, 5.471, 23.454], [-21.236, 10.09, 23.372], [-19.142, 8.7, 23.444], [-17.021, 7.313, 23.336], [-14.811, 5.947, 23.242], [-12.614, 4.518, 23.334], [-25.634, 10.425, 23.451], [-23.501, 8.953, 23.381], [-21.266, 7.586, 23.401], [-19.145, 6.24, 23.461], [-16.96, 4.796, 23.456], [-14.838, 10.9, 23.372], [-23.585, 6.453, 23.408], [-21.258, 5.097, 23.364], [-19.072, 11.172, 23.448], [-23.481, 11.449, 23.376], [-14.016, 9.686, 25.304], [-11.87, 8.321, 25.342], [-18.377, 9.987, 25.36], [-16.204, 8.587, 25.336], [-14.031, 7.196, 25.346], [-11.835, 5.8, 25.378], [-22.701, 10.279, 25.305], [-20.555, 8.895, 25.34], [-18.357, 7.511, 25.358], [-16.194, 6.116, 25.288], [-14.031, 4.758, 25.275], [-11.846, 10.781, 25.289], [-24.875, 9.281, 25.344], [-22.703, 7.81, 25.352], [-20.545, 6.422, 25.36], [-18.37, 5.038, 25.363], [-16.168, 11.061, 25.369], [-24.888, 6.824, 25.349], [-22.679, 5.338, 25.296], [-20.536, 11.378, 25.318], [-24.859, 11.767, 25.358], [-12.65, 9.34, 27.352], [-25.712, 7.924, 27.352], [-17.004, 9.694, 27.352], [-14.827, 8.278, 27.352], [-12.65, 6.862, 27.352], [-25.712, 5.447, 27.352], [-21.358, 10.048, 27.352], [-19.181, 8.632, 27.352], [-17.004, 7.216, 27.352], [-14.827, 5.801, 27.352], [-12.65, 4.385, 27.352], [-25.712, 10.402, 27.352], [-23.535, 8.986, 27.352], [-21.358, 7.57, 27.352], [-19.181, 6.155, 27.352], [-17.004, 4.739, 27.352], [-14.827, 10.756, 27.352], [-23.535, 6.509, 27.352], [-21.358, 5.093, 27.352], [-19.181, 11.11, 27.352], [-23.535, 11.464, 27.352], [-14.101, 9.458, 29.356], [-11.924, 8.042, 29.356], [-18.455, 9.812, 29.356], [-16.278, 8.396, 29.356], [-14.101, 6.98, 29.356], [-11.924, 5.565, 29.356], [-22.809, 10.166, 29.356], [-20.632, 8.75, 29.356], [-18.455, 7.334, 29.356], [-16.278, 5.919, 29.356], [-14.101, 4.503, 29.356], [-11.924, 10.52, 29.356], [-24.986, 9.104, 29.356], [-22.809, 7.688, 29.356], [-20.632, 6.273, 29.356], [-18.455, 4.857, 29.356], [-16.278, 10.874, 29.356], [-24.986, 6.627, 29.356], [-22.809, 5.211, 29.356], [-20.632, 11.228, 29.356], [-24.986, 11.582, 29.356]]}, "notes_on_the_results": {"warnings": ["The ceramic's top, from which the height is taken, is at its highest O, and 0.46 Å above the bare face's. Of the atoms in its outer 1 Å, 4 of 4 O have risen by 0.36 to 0.47 Å."]}, "run_times": ["search of a film's placings with PET-MAD (212 atoms): 399 s on 16 vCPUs (AMD EPYC).", "r²SCAN+rVV10 relaxation of a slab (212 atoms): 3,118 s on 60 vCPUs (AMD EPYC).", "r²SCAN+rVV10 relaxation of a slab, 6 runs (84 to 128 atoms): 147 to 4,849 s each on 16 vCPUs (AMD EPYC, Intel Xeon).", "r²SCAN+rVV10 levels of a slab (212 atoms): 362 s on 60 vCPUs (Intel Xeon)."]}